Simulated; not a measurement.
{"material": "amorphous Si₇₆H₁₈C₆ at 2.363 g/cm³", "nominal_atomic_percent": {"C": 6.0, "H": 18.0, "Si": 76.0}, "how_its_cells_were_made": "Learned potentials (NEPs) cooled 6 melts of about 112 atoms (starting temperature 2100 to 2300 K) at 4.7 to 19 K/ps, at the stated density. Of several coolings of each, the amorphous one of lowest energy was annealed by the learned potential PET-MAD. The amorphous ones were 6 from NEP89. VASP, in r²SCAN+rVV10 without spin, then relaxed each glass's atoms at 0 K. Springs hindered gas molecules from forming while it was hot. The density is an input. So fast a quench leaves far more dangling bonds than a real film has, and the composition may really crystallise or unmix.", "caution": "Some of these results are doubtful; see the notes after them.", "remarks": ["Some of these results are doubtful; see the notes after them."], "cell": "Number 5 of 5. One cell's values scatter about the glass's.", "atoms_in_the_cell": {"C": 7, "H": 20, "Si": 85}, "structure": {"method": "A learned potential's quench, last relaxed in r²SCAN+rVV10 by our DFT code.", "cubic_cell_side_angstrom": 12.053, "positions_angstrom": {"C": [[11.34, 11.73, 3.17], [1.39, 10.46, 4.81], [7.13, 11.5, 2.87], [10.42, 9.69, 5.2], [7.67, 0.69, 2.19], [3.26, 0.84, 4.34], [0.55, 0.5, 3.01]], "H": [[8.75, 0.78, 2.32], [9.31, 11.14, 1.43], [0.36, 1.56, 2.81], [10.81, 11.59, 2.23], [3.2, 1.83, 3.9], [10.64, 0.17, 3.86], [10.91, 0.65, 0.69], [1.16, 0.14, 2.17], [3.78, 0.94, 5.29], [6.43, 10.83, 0.43], [7.54, 11.37, 3.88], [3.85, 0.21, 3.68], [7.37, 10.59, 2.32], [9.53, 9.48, 4.58], [6.04, 11.53, 2.97], [5.06, 1.57, 2.64], [7.47, 0.68, 1.11], [7.22, 1.6, 2.59], [7.44, 0.98, 4.72], [5.68, 0.48, 5.23]], "Si": [[1.13, 2.83, 0.32], [2.32, 10.36, 9.82], [7.7, 0.31, 9.03], [0.62, 4.9, 5.33], [5.62, 11.41, 6.19], [3.52, 8.74, 7.12], [4.99, 5.68, 9.23], [5.92, 7.93, 4.28], [6.72, 5.37, 6.39], [9.64, 3.04, 11.08], [6.02, 1.58, 10.15], [4.64, 10.73, 9.87], [7.31, 3.23, 11.17], [1.95, 4.55, 8.74], [11.07, 2.99, 9.2], [10.9, 8.04, 6.04], [11.78, 10.09, 3.99], [10.54, 1.23, 6.82], [4.2, 4.94, 11.47], [4.2, 6.34, 4.51], [3.04, 5.85, 1.22], [11.64, 9.55, 0.01], [7.27, 8.69, 7.82], [9.49, 6.68, 4.87], [2.79, 9.65, 3.79], [10.96, 2.14, 0.74], [4.41, 0.18, 8.05], [5.96, 4.06, 0.79], [2.1, 8.04, 9.68], [6.37, 7.56, 2.07], [7.66, 10.89, 7.2], [9.99, 10.97, 6.55], [8.9, 8.57, 9.44], [9.18, 10.9, 10.18], [10.61, 3.25, 2.78], [0.89, 6.42, 1.91], [7.62, 2.3, 7.63], [4.32, 1.12, 11.69], [4.99, 11.02, 0.12], [4.26, 4.05, 4.11], [2.27, 6.75, 7.72], [1.53, 0.26, 4.57], [9.98, 2.63, 4.98], [2.24, 7.39, 3.86], [4.21, 7.48, 10.6], [1.62, 10.71, 12.03], [3.34, 9.88, 1.43], [3.87, 3.54, 6.34], [4.61, 9.56, 5.2], [7.53, 7.43, 5.86], [0.61, 4.38, 3.1], [9.39, 5.09, 1.96], [4.33, 7.78, 0.93], [9.36, 10.17, 0.33], [1.53, 10.05, 6.67], [10.42, 4.74, 5.78], [12.02, 7.83, 10.48], [1.6, 3.39, 6.77], [8.38, 6.95, 11.07], [6.56, 4.14, 4.38], [7.12, 5.28, 10.01], [11.57, 9.95, 7.98], [0.99, 7.13, 5.8], [2.63, 3.7, 2.11], [10.76, 7.65, 8.42], [12.02, 5.98, 11.77], [11.49, 11.19, 9.9], [0.58, 1.11, 9.51], [9.83, 7.27, 2.6], [8.14, 4.55, 8.06], [0.62, 4.17, 10.55], [2.08, 11.97, 7.98], [0.76, 1.26, 6.5], [4.4, 5.76, 6.86], [8.31, 8.19, 1.02], [10.41, 5.06, 8.09], [4.52, 2.42, 1.56], [5.22, 2.37, 8.0], [7.1, 5.28, 2.4], [9.85, 5.25, 11.76], [3.87, 3.59, 9.61], [7.74, 2.31, 5.25], [11.81, 8.46, 2.21], [5.16, 8.76, 8.81], [1.99, 0.92, 11.42]]}}, "density": {"method": "It's an input.", "g_per_cm3": 2.36}, "pressure": {"method": "The static pressure at that density, in r²SCAN+rVV10 by our DFT code.", "known_error": "It was within 1.5 GPa of VASP's in 19 films. It depends on the quench, and isn't a prediction of a deposited film's stress.", "gpa": 3.5}, "thermal_conductivity": {"method": "Calculated by the harmonic theory of Allen and Feldman, in r²SCAN+rVV10 without spin, by our plane-wave PAW DFT code. That relaxed the cell's atoms again at its volume, to 0.003 eV/Å, and found its force constants by perturbation theory, at 500 eV and the k-point (¼, ¼, ¼). They were interpolated to 4×4×4 wavevectors. The long-ranged forces of the Born charges are left out in this cell, where the filled and empty levels at that k-point, which may be a defect's, lie within 0.5 eV, and the levels there are smeared by 0.05 eV. A mode's diffusivity sums its couplings to the others by the heat flux, and we gave that sum's delta function a Gaussian's standard deviation of 1.1 meV, which is four spacings of the lower half of the modes. The modes have Bose–Einstein statistics, and the structure is frozen at every temperature. Anharmonicity, the long free paths of sound waves, any electrons' heat and a film's interfaces are left out.", "known_error": "It failed its check, and can read far too low. For 17 films of silicon nitride, silicon and carbon at room temperature, it gave a median 0.7 of the measured value, and 0.4 to 1.0 for eight in ten. It told them apart no better than one constant does. Hydrogenated silicon came out at a third of the measured value, and a bulk diamond-like carbon at under a tenth. Three carbon films read 0.8 to 1.5 at room temperature, and 0.4 to 0.9 at 100 K.", "at_300_k_w_per_m_k": 0.627, "along_x_y_and_z_at_300_k_w_per_m_k": [0.624, 0.565, 0.692], "by_temperature_w_per_m_k": {"100 K": 0.389, "150 K": 0.501, "200 K": 0.565, "250 K": 0.603, "300 K": 0.627, "400 K": 0.653, "500 K": 0.667, "600 K": 0.674}}, "notes_on_the_results": {"caution": ["Some or all of this glass's cells have partly unmixed, into domains about as wide as a cell. So the values can depend on the cell's size, and needn't be a uniform glass's."], "remarks": ["One melt gave no relaxation. The relaxation stalled.", "The cells together hold free molecules, which a real film might lose: 2 C2H6, 1 CH4."]}, "run_times": ["r²SCAN+rVV10 relaxation, perturbation theory and Allen–Feldman sums in our DFT code (112 atoms): 1,215 s on 16 vCPUs (AMD EPYC)."]}